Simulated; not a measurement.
{"formula": "BaNi2AsP", "space_group": "I4mm", "property": "orbital make-up of the electronic states", "method": {"name": "r²SCAN, with Löwdin's projections of the states", "program": "our DFT code", "known_error": "In our tests on 61 crystals, our DFT code and VASP agreed within 0.05 eV on a centre and 1 point on a share nine times in ten, but another choice of orbitals often changes a share by 10 to 60% of itself, and typically moves a centre by 0.1 eV, or by 0.3 for an early metal's d and 0.7 for a metal's p."}, "notes": ["Our DFT code projects the states on free atoms' orbitals, made orthogonal by Löwdin's method, and our own script averages over energy, so counts and shares are approximate.", "A shell's centre is the mean energy of the middle 80% of its filled states, over all its element's atoms, and its marks are the means around their 10% and 90% points. Its count includes its share of the bonds, so a formally empty shell has one too.", "Energies are from the Fermi level, and states are counted down to −12 eV, or −17 for Ba 5p, As 4s, As 4p and P 3p. A shell may have gaps between its marks, so its centre is a mean and needn't be a level. Weight in a distant band can pull a mark far out, and the centre too.", "Densities of states are of both spins, and are converged to about 5%, except beside narrow peaks and in dips. Those at the Fermi level are averaged over about 0.1 eV, so beside a steep edge they take in its tail.", "The rest of the states lies in shells that aren't named, such as most elements' outer s, or in no orbital, as between the atoms. Most metals' empty p shells aren't projected on, so their neighbours' counts and shares take in part of that weight.", "The empty d shell of Ba is projected on for the shares, and not for the counts.", "The d shell of Ba is wide enough to take in part of the neighbours' states, so its weight at the Fermi level can be too high.", "These states are calculated without spin–orbit coupling, which would split Ba 5p."], "values": {"filled_shells": {"Ba 5p": {"electrons_per_atom": 6.0, "centre_eV": -13.85, "lower_mark_eV": -14.3, "upper_mark_eV": -12.8}, "Ni 3d": {"electrons_per_atom": 8.9, "centre_eV": -2.35, "lower_mark_eV": -4.2, "upper_mark_eV": -0.8}, "As 4s": {"electrons_per_atom": 1.7, "centre_eV": -11.58, "lower_mark_eV": -13.0, "upper_mark_eV": -8.0}, "As 4p": {"electrons_per_atom": 4.1, "centre_eV": -3.72, "lower_mark_eV": -5.6, "upper_mark_eV": -0.8}, "P 3p": {"electrons_per_atom": 4.1, "centre_eV": -3.98, "lower_mark_eV": -5.7, "upper_mark_eV": -0.9}}, "states_at_the_fermi_level_per_eV_per_atom": 0.69, "mean_states_per_eV_per_atom_in_ranges_from_the_fermi_level": {"−1.5 to 0 eV": 0.66, "−0.3 to 0 eV": 0.71, "0 to 0.3 eV": 0.72, "0 to 1.5 eV": 0.49}, "shares_at_the_fermi_level_percent": {"Ni 3d": 45, "As 4p": 16, "P 3p": 16, "Ba 5d": 15, "As 4s": 1, "the rest": 7}, "states_at_the_fermi_level_per_eV_per_atom_of_its_element": {"Ba 5d": 0.53, "Ni 3d": 0.78, "As 4s": 0.035, "As 4p": 0.55, "P 3p": 0.54}}, "structure": {"cell": {"a": 3.983, "c": 12.095}, "sites": [["Ba", "2a", 0, 0, 0], ["Ni", "4b", 0, 0.5, 0.2409], ["As", "2a", 0, 0, 0.3423], ["P", "2a", 0, 0, 0.6578]], "relaxed_in": "r²SCAN", "starting_structure": "a calculated one from the Open Quantum Materials Database"}, "ground_state": {"method": "r²SCAN", "program": "our DFT code", "energy_above_hull_meV_per_atom": 66, "magnetic_order": "none"}, "notes_on_the_results": {"notes": ["Within 1.5 eV of the Fermi level the density of states, per eV and atom and averaged over about 0.1 eV, is highest (1.06) at −0.75 eV. It stays above half of that from −0.97 to +0.53 eV. Within 1.5 eV of the Fermi level it is lowest (0.28) at +1.30 eV."]}, "run_times": {"this_property": ["Our DFT code, r²SCAN single point with density of states, 2 runs (5 atoms, 9×9×9 k-mesh, 17×17×17 k-mesh for the density of states): 56 to 58 s each on 4 vCPUs (AMD EPYC).", "Of these, the runs added for the analysis of the shells (methods run: r²SCAN) used 3.7 vCPU-minutes.", "Of these, the runs added for the analysis of the Fermi level (methods run: r²SCAN) used 3.9 vCPU-minutes.", "A calculation may also rest on runs that weren't added for it."]}}